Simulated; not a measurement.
{"material": "amorphous Sb₂₅Te₃₈Se₃₇", "family": "selector and phase-change alloys", "design": {"base": "Sb", "second": "Te", "second_percent": 38, "third": "Se", "third_percent": 37, "fourth": null, "fourth_percent": 0}, "nominal_atomic_percent": {"Sb": 25.0, "Se": 37.0, "Te": 38.0}, "method": "One cell of this glass, which learned potentials quenched from the melt and DFT then relaxed. One cell's values scatter about the glass's. The melts were cooled under a load, which was chosen to bring six trial glasses near their measured densities. So fast a quench leaves more disorder than a real glass has, and the composition may really crystallise or unmix. VASP then calculated the cells in r²SCAN+rVV10 at one k-point, without spin. A cell counts as relaxed if no force is over 0.15 eV/Å. A learned potential proposes how the ions follow a strain or a field, and directions in which it slides are pinned. That can leave one cell's modulus a fifth too high. The moduli are Voigt's averages, an upper bound. Neighbours are counted within 0.4 Å of the sum of their covalent radii but not across four-membered rings, and their means are over the atoms. The mean bond length averages each kind of bond's median. The formation energy is from the elements' crystals and molecules, whose runs had their own cutoff and k-meshes, with no correction. The electrons' responses are plain r²SCAN's. The spectrum is of independent electrons on a finer mesh, with the empty bands raised by HSE06's shift. Tauc's line is fitted where α is 100,000 to 400,000 per cm. The index is at 1550 nm, from that spectrum alone. The index leaves out the defects' absorption, below the Tauc gap or under 0.25 eV in r²SCAN. A nearly gapless cell's index can be a fifth from the others'.", "check_against_measurements": {"summary": "Against measurements on chalcogenide films and glasses, this method's mean error, and its root-mean-square error in a change, were: density 3% low and 4% (32 cases, and 1 with no value); Young's modulus 14% low and 20% (32 cases); index 7% high and 11% (18 cases); dielectric constant κ 4% high and 24% (8 cases, and 2 with no value); Tauc gap 22% low and 29% (27 cases). Over amorphous materials of all sorts, they were 1% high and 2% for 50 bond lengths, and 1% high and 13% for 53 coordination numbers. Between like materials the Tauc gap did no better than predicting no change. There were too few cases to judge dielectric constant κ. No formation energy or thermal conductivity was compared.", "properties": {"density": {"bar": "met", "least_change_taken_as_resolved": "10%"}, "Young's modulus": {"bar": "missed, with an error in a change of 20%, against a bar of 13% and 44% for predicting no change", "least_change_taken_as_resolved": "22%"}, "refractive index": {"bar": "missed, with an error in a change of 11%, against a bar of 3.5% and 22% for predicting no change", "least_change_taken_as_resolved": "13%"}, "mean bond length": {"bar": "missed, with an error in a change of 2.7% among films, against a bar of 2% and 22% for predicting no change", "least_change_taken_as_resolved": "4%"}, "mean coordination number": {"bar": "missed, with an error in a change of 13% (15% among films), against a bar of 10% and 69% for predicting no change", "least_change_taken_as_resolved": "17%"}}, "failed": {"Tauc gap, between like materials": "an error in a change of 29%, against a bar of 9% and 24% for predicting no change"}}, "atoms_in_the_cell": {"Sb": 24, "Se": 36, "Te": 37}, "density_g_per_cm3": 5.427, "youngs_modulus_gpa": 19.916, "mean_coordination": 2.371, "mean_bond_length_angstrom": 2.709, "formation_energy_ev_per_atom": -0.052, "bulk_modulus_gpa": 15.571, "shear_modulus_gpa": 7.738, "failures": [], "structure_from_the_learned_potential": {"cubic_cell_side_angstrom": 14.627, "positions_angstrom": {"Sb": [[1.38, 7.668, 11.97], [2.336, 5.69, 7.73], [7.393, 1.475, 0.966], [12.826, 6.662, 9.342], [8.763, 6.626, 6.975], [11.287, 1.957, 4.173], [14.298, 8.474, 5.244], [9.438, 13.505, 2.352], [8.064, 9.472, 14.483], [8.921, 12.696, 12.936], [11.834, 10.256, 11.692], [11.117, 7.259, 3.322], [14.105, 11.003, 8.739], [3.595, 7.887, 4.833], [4.218, 3.578, 0.278], [12.997, 11.155, 2.891], [6.441, 3.69, 5.425], [7.24, 7.748, 3.478], [10.371, 10.194, 5.956], [1.363, 6.411, 1.074], [3.129, 9.859, 0.309], [11.857, 2.837, 8.162], [7.792, 3.635, 12.673], [4.076, 1.2, 7.075]], "Se": [[12.012, 7.301, 5.833], [13.683, 8.547, 2.621], [5.27, 6.042, 3.982], [8.307, 10.239, 12.016], [10.227, 4.611, 9.382], [11.746, 9.91, 9.079], [12.867, 11.087, 5.709], [2.092, 5.56, 13.337], [10.719, 3.752, 6.005], [8.371, 4.221, 0.566], [9.943, 9.915, 3.432], [13.507, 11.565, 0.015], [11.137, 12.802, 11.558], [6.833, 5.005, 7.674], [4.076, 7.538, 7.408], [12.827, 14.092, 2.961], [2.492, 4.17, 2.134], [8.899, 5.763, 3.924], [9.901, 11.308, 0.335], [13.774, 13.653, 8.745], [8.847, 1.208, 3.733], [3.38, 5.415, 10.183], [3.884, 3.585, 6.024], [0.695, 8.87, 14.192], [8.651, 8.217, 9.15], [5.315, 2.307, 2.291], [6.999, 13.477, 1.379], [3.727, 7.628, 1.537], [6.097, 1.678, 13.283], [6.498, 1.065, 6.312], [4.531, 8.631, 13.061], [13.91, 4.342, 8.734], [7.332, 8.605, 5.946], [13.835, 3.356, 12.15], [13.435, 6.988, 11.862], [14.377, 10.731, 11.309]], "Te": [[2.224, 1.395, 13.718], [14.335, 1.448, 6.467], [9.953, 13.386, 8.586], [12.623, 4.746, 2.975], [0.548, 14.527, 10.718], [2.771, 0.545, 3.971], [12.764, 1.171, 11.492], [10.456, 0.442, 0.151], [1.327, 6.156, 4.672], [10.088, 6.088, 12.23], [5.304, 9.813, 10.878], [1.259, 11.162, 3.22], [1.444, 13.085, 5.195], [3.675, 13.191, 9.863], [2.46, 3.041, 10.456], [13.197, 14.057, 0.371], [0.603, 2.473, 4.079], [9.471, 1.559, 11.624], [7.706, 6.864, 11.075], [7.361, 13.327, 9.61], [5.268, 10.41, 2.83], [5.679, 12.769, 4.193], [12.922, 5.438, 0.347], [4.495, 11.92, 6.61], [8.348, 2.871, 9.384], [10.309, 7.701, 14.59], [9.252, 12.901, 5.918], [6.723, 11.078, 8.098], [1.745, 12.281, 13.356], [2.133, 13.913, 1.001], [4.814, 1.751, 9.819], [4.241, 13.277, 12.563], [2.92, 10.478, 9.645], [14.565, 2.937, 14.58], [0.526, 7.887, 8.386], [12.051, 14.383, 5.882], [6.407, 5.844, 0.269]]}}, "structure_relaxed_by_dft": {"cubic_cell_side_angstrom": 14.749, "positions_angstrom": {"Sb": [[1.334, 7.62, 12.059], [2.249, 5.651, 7.831], [7.517, 1.564, 1.025], [12.875, 6.664, 9.42], [8.838, 6.767, 7.079], [11.294, 2.006, 4.248], [14.433, 8.589, 5.21], [9.586, 13.648, 2.337], [8.402, 9.518, 14.703], [9.13, 12.831, 13.048], [11.907, 10.25, 11.565], [11.201, 7.401, 3.357], [14.348, 11.045, 8.791], [3.539, 7.909, 4.817], [4.318, 3.591, 0.305], [12.961, 11.321, 2.968], [6.489, 3.802, 5.496], [7.269, 7.793, 3.574], [10.292, 10.358, 5.961], [1.311, 6.448, 1.048], [3.055, 9.902, 0.21], [11.771, 2.941, 8.305], [7.863, 3.678, 12.757], [4.215, 1.237, 7.146]], "Se": [[12.168, 7.423, 5.826], [13.731, 8.677, 2.646], [5.256, 6.073, 3.964], [8.282, 10.408, 12.272], [10.208, 4.756, 9.444], [11.937, 9.991, 8.962], [12.805, 11.22, 5.634], [2.002, 5.508, 13.446], [10.845, 3.884, 6.026], [8.465, 4.355, 0.552], [9.894, 9.909, 3.44], [13.634, 11.847, 14.655], [11.322, 12.836, 11.619], [6.861, 5.175, 7.733], [3.952, 7.519, 7.387], [12.93, 14.24, 3.216], [2.46, 4.205, 2.106], [9.014, 5.877, 4.1], [10.144, 11.442, 0.345], [13.893, 13.688, 8.799], [8.873, 1.189, 3.77], [3.435, 5.523, 10.205], [3.947, 3.643, 6.108], [0.637, 8.873, 14.272], [8.759, 8.385, 9.29], [5.441, 2.429, 2.35], [7.189, 13.653, 1.302], [3.562, 7.732, 1.592], [6.158, 1.78, 13.491], [6.626, 1.164, 6.341], [4.393, 8.574, 13.127], [13.92, 4.318, 8.86], [7.319, 8.691, 6.014], [14.148, 3.321, 12.259], [13.505, 6.976, 11.93], [14.486, 10.656, 11.345]], "Te": [[2.481, 1.256, 13.818], [14.485, 1.545, 6.541], [10.057, 13.358, 8.733], [12.561, 4.673, 3.068], [0.467, 14.588, 10.791], [2.835, 0.591, 3.96], [12.902, 1.218, 11.633], [10.666, 0.451, 0.139], [1.267, 6.199, 4.656], [10.2, 6.178, 12.321], [5.259, 9.86, 11.039], [1.14, 11.372, 3.137], [1.605, 13.182, 5.161], [3.612, 13.282, 10.016], [2.726, 3.108, 10.708], [13.385, 14.321, 0.562], [0.667, 2.448, 4.149], [9.418, 1.555, 11.535], [7.812, 7.048, 11.235], [7.478, 13.394, 9.753], [5.602, 10.465, 2.685], [5.905, 12.708, 4.232], [12.994, 5.085, 0.43], [4.715, 11.925, 6.65], [8.211, 3.067, 9.468], [10.739, 7.829, 14.594], [9.272, 13.068, 6.03], [6.8, 11.089, 8.337], [1.397, 12.388, 13.536], [2.026, 13.958, 1.056], [4.997, 1.763, 9.882], [4.162, 13.309, 12.704], [2.957, 10.562, 9.624], [0.111, 2.794, 14.712], [0.459, 7.868, 8.428], [12.219, 14.627, 6.003], [6.467, 5.885, 0.144]]}}, "run_times": ["melt and quench on a learned NEP in LAMMPS, and an anneal on PET-MAD-S 1.6, 6 runs (97 to 103 atoms): 836 to 1,167 s each on 4 vCPUs (AMD EPYC).", "r²SCAN+rVV10 relaxation in VASP, 6 runs (97 to 103 atoms): 631 to 2,910 s each on 16 vCPUs (AMD EPYC, Intel Xeon).", "r²SCAN response to a field in VASP, with no result, 3 runs: 88 to 130 s each on 16 vCPUs (AMD EPYC, Intel Xeon).", "r²SCAN+rVV10 elastic constants in VASP, 6 runs (97 to 103 atoms): 900 to 5,062 s each on 16 vCPUs (AMD EPYC, Intel Xeon).", "HSE06 levels in VASP, 4 runs (97 to 103 atoms): 210 to 267 s each on 16 vCPUs (AMD EPYC).", "r²SCAN optical spectrum in VASP, 4 runs (97 to 103 atoms): 324 to 803 s each on 16 vCPUs (AMD EPYC, Intel Xeon).", "r²SCAN response to a field in VASP (103 atoms): 2,885 s on 16 vCPUs (Intel Xeon).", "r²SCAN+rVV10 force constants in VASP (103 atoms): 1,501 s on 16 vCPUs (AMD EPYC)."]}